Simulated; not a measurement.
{"formula": "CuAuSb3", "space_group": "P-6c2", "property": "electric field gradients and quadrupole couplings", "method": {"name": "r²SCAN", "program": "dft", "known_error": "These runs use's own PAW data, which differ from the ground state's."}, "notes": ["The gradients are for atoms at rest. Vzz is the tensor's principal value of largest size. A coupling is the size of eQVzz/h, for the isotope's tabulated quadrupole moment Q (Stone, IAEA, INDC(NDS)-0833, 2021).", "Spin–orbit coupling is left out, which can move the gradients at and beside Au and Sb. In our tests it moved some heavy elements' by next to nothing, and Bi's in Bi₂Se₃ by over half."], "caution": "Some of these results are doubtful; see the notes after them.", "structure": {"cell": {"a": 6.934, "c": 5.434}, "sites": [["Cu", "2a", 0, 0, 0], ["Au", "2c", "1/3", "2/3", 0], ["Sb", "6k", 0.3649, 0.0579, 0.25]], "relaxed_in": "r²SCAN", "starting_structure": "a calculated one from the Alexandria database"}, "values": {"sites": {"Cu": {"Vzz_1e21_V_per_m2": -0.59, "asymmetry": 0.0, "isotope": "63Cu", "quadrupole_coupling_size_MHz": 3.16, "highest_NQR_line_MHz": 1.58}, "Au": {"Vzz_1e21_V_per_m2": -13.9, "asymmetry": 0.0, "Vzz_axis": "along c (towards a neighbouring Au)", "isotope": "197Au", "quadrupole_coupling_size_MHz": 184, "highest_NQR_line_MHz": 92.0}, "Sb": {"Vzz_1e21_V_per_m2": -11.0, "asymmetry": 0.07, "isotope": "121Sb", "quadrupole_coupling_size_MHz": 145, "highest_NQR_line_MHz": 43.5}}}, "ground_state": {"method": "r²SCAN", "program": "dft", "energy_above_hull_meV_per_atom": 136, "magnetic_order": "none"}, "notes_on_the_results": {"notes": ["By Löwdin's projections in the DFT code, Au's d orbitals hold 9.64 electrons, and dxy + dx²−y² − (dxz + dyz)/2 − dz² is +0.02, with z along the axis of Vzz. These counts move charge from anions to cations, so they compare only between sites with like neighbours, and to about 0.03 electron. A positive imbalance makes Vzz more positive, but uneven p orbitals, which aren't counted, often outweigh it.", "The gradient at Au is less sure than the known error says. Those of linear gold(I) were 11 to 38% too small, and those of square-planar gold(III) up to 1.9 mm/s off, most of all where the measured one is near zero.", "At Cu and Sb, a coarser mesh of k-points may change the gradient by up to a quarter, or by 0.04 × 10²¹ V/m² where it is small."]}, "run_times": {"this_property": ["r²SCAN single point with electric field gradients (10 atoms, 2,160 k-points): 3.1 min on 4 vCPUs (Intel Xeon).", "r²SCAN single point with electric field gradients on a coarser k-mesh as a check (10 atoms, 972 k-points): 62 s on 4 vCPUs (Intel Xeon).", "r²SCAN single point (10 atoms, 441 k-points): 1.7 min on 4 vCPUs (Intel Xeon).", "Together these used 23 vCPU-minutes."]}}